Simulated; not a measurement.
{"formula": "Sr4Ti3O10", "space_group": "I4/mmm", "property": "core-level shift in X-ray photoemission", "of": {"line": "Sr 3d", "reference": "strontium, in space group 225"}, "method": {"name": "r²SCAN without spin–orbit coupling, with a core electron taken out of one atom in a supercell of 153 atoms, and the valence electrons relaxed (ΔSCF). Our own script subtracts the reference crystal's result", "program": "VASP 6.6.1, with our DFT code and pydefect 0.10.1 for a charged supercell's images", "known_error": "In our tests on 16 lines of oxides with a gap, 11 shifts were 0.4 to 1.5 eV above the measured ones, by 1.1 on average, and the others, which were Ti's and those of the narrow-gap Bi₂O₂Se, were up to 0.8 below them."}, "notes": ["The hole leaves the supercell charged. The screening part includes a correction of +0.32 eV for its periodic images, with the electrons' permittivity of 5.0 to 5.2 that our DFT code gives in r²SCAN.", "Counted from the valence band's top, as the known error's measurements of such crystals are too, a shift tells as much of that top as of the atom's charge. Counted from the Fermi level, as most spectra are, the line would lie higher by up to that top's real distance from the conduction band. The top is r²SCAN's, whose error differs between kinds of state, so a small shift between two crystals with unlike tops may be the functional's.", "The sites of Sr are numbered as the structure lists them, and a value without a site is the mean over its atoms.", "A positive shift is a higher binding energy than the reference's. The initial-state part is from the level's depth in the ground state, and the screening part is positive where the hole is screened less well than in the reference. Satellites, vibrations and surfaces are left out.", "The level's depth is from the crystal's own cell, and the screening part from two runs of the supercell with the same settings, with the hole and without. There the hole's atom is a species of its own, and the others may have softer PAW files.", "The reference was calculated at its measured structure.", "The remaining notes are on the crystal's structure and ground state.", "The gap in r²SCAN is typically 20 to 30% too narrow, by our tests."], "structure": {"cell": {"a": 3.905, "c": 28.145}, "sites": [["Sr", "4e", 0, 0, 0.2976], ["Sr", "4e", 0, 0, 0.4315], ["Ti", "2a", 0, 0, 0], ["Ti", "4e", 0, 0, 0.1401], ["O", "4c", 0, 0.5, 0], ["O", "4e", 0, 0, 0.0694], ["O", "4e", 0, 0, 0.2093], ["O", "8g", 0, 0.5, 0.1389]], "relaxed_in": "r²SCAN", "starting_structure": "a calculated one from the Materials Project"}, "values": {"binding_energy_from_the_valence_band_top_eV": 131.35, "binding_energy_shift_eV": -2.85, "initial_state_part_eV": -4.39, "screening_part_eV": 1.54, "binding_energy_from_the_valence_band_top_by_site_eV": {"Sr1": 131.31, "Sr2": 131.4}, "binding_energy_shift_by_site_eV": {"Sr1": -2.89, "Sr2": -2.8}, "initial_state_part_by_site_eV": {"Sr1": -4.4, "Sr2": -4.37}, "screening_part_by_site_eV": {"Sr1": 1.51, "Sr2": 1.57}, "counted_from": "the valence band's top", "reference_counted_from": "the Fermi level"}, "ground_state": {"method": "r²SCAN", "program": "our DFT code", "energy_above_hull_meV_per_atom": 0, "magnetic_order": "none"}, "run_times": {"this_property": ["Our DFT code, r²SCAN DFPT permittivity and Born charges with their ground state (17 atoms, 81 k-points, 81-point k-mesh for the density and further k-points of its own for the field's response): 18 s on 16 vCPUs (AMD EPYC).", "pydefect, image-charge correction: 2 s on 4 vCPUs (AMD EPYC).", "Its runs, timed or not, include those on its reference."]}}